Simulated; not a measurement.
{"formula": "CuGe", "space_group": "P6_3/mmc", "property": "phonon-limited electrical resistivity", "method": {"name": "Harmonic phonons and their coupling to the electrons by linear response in r²SCAN, without spin–orbit coupling, and then the Boltzmann equation, whose result our own script scales to the converged plasma energy", "program": "dft", "known_error": "In our tests it gave 0.35 to 1.6 times the measured resistivities of 37 compounds, and typically 0.85 times."}, "notes": ["The mesh of phonons stands for a supercell 11 Å wide. The electrons' smearing of 0.4 eV, with which the phonons were calculated, can hide a weak charge-density wave. For the sums over the Fermi surface, the phonons and their coupling were interpolated onto a much denser mesh.", "The resistivity that is given without an axis is the inverse of the conductivity's mean over directions, the mean free path is a mean too, and the plasma energy a root mean square.", "In our tests on 20 superconductors, λ in r²SCAN was typically 1.5 times the value inferred from experiment."], "caution": "Some of these results are doubtful; see the notes after them.", "structure": {"cell": {"a": 3.797, "c": 4.887}, "sites": [["Cu", "2a", 0, 0, 0], ["Ge", "2c", "1/3", "2/3", 0.25]], "relaxed_in": "r²SCAN", "starting_structure": "a calculated one from the Alexandria database"}, "values": {"resistivity_300K_microohm_cm": 9.9, "resistivity_by_axis_300K_microohm_cm": {"a": 9.3, "c": 12}, "resistivity_rise_300K_percent_per_K": 0.35, "resistivity_77K_microohm_cm": 2.0, "resistivity_of_8nm_wire_along_best_of_three_axes_300K_microohm_cm": 19, "current_weighted_mean_free_path_300K_nm": 8.2, "drude_lifetime_300K_fs": 6.6, "electronic_thermal_conductivity_by_wiedemann_franz_300K_W_per_m_K": 74, "plasma_energy_eV": 8.7, "plasma_energy_by_axis_eV": {"a": 9.0, "c": 8.0}, "root_mean_square_fermi_speed_1e6_m_per_s": 1.17, "states_of_both_spins_at_fermi_level_per_eV_per_atom": 0.32, "electron_phonon_coupling_lambda": 0.61, "transport_electron_phonon_coupling": 0.66, "phonon_energy_below_which_half_of_the_transport_coupling_lies_meV": 8.8, "phonon_energy_below_which_half_of_the_resistivity_at_77K_lies_meV": 7.9}, "ground_state": {"method": "r²SCAN", "program": "dft", "energy_above_hull_meV_per_atom": 119, "magnetic_order": "none"}, "notes_on_the_results": {"notes": ["In μΩ cm, the resistivity is 1207 times the transport coupling, λ_tr, over the square of the plasma energy in eV, times 0.98 for how fully 300 K excites the phonons, and times 0.95 for the rest: the current favours the states that scatter least, and the bands change within kT of the Fermi level. The rise with temperature and the value at 77 K are by Ziman's formula, which at 77 K lay 10 to 80% above the full Boltzmann equation in our tests.", "The wire is a square one along a, the best of three directions at right angles, whose walls scatter every electron diffusely. Wires in other directions may differ: in our two tests on cubic metals, they gave up to 7% more in NiAl, and about twice as much in ReO₃.", "The mean free path isn't scaled to the converged plasma energy, and its convergence with the mesh for the Fermi surface wasn't checked. With an eighth of the points on the mesh for the Fermi surface, the resistivity comes out within 1%, and the wire's differs by under 1%. The full mesh's density of states is within 3% of the converged one. The phonons' own mesh wasn't refined. The phonons were calculated directly at none of the wavevectors that would double the primitive cell, so an instability there could be missed."]}, "run_times": {"this_property": ["r²SCAN single point (4 atoms, 180 k-points): 5 s on 4 vCPUs (Intel Xeon).", "r²SCAN relaxation (4 atoms, 800 k-points, 4 steps): 18 s on 4 vCPUs (Intel Xeon).", "r²SCAN relaxation (4 atoms, 4,200 k-points, 4 steps): 11 s on 16 vCPUs (Intel Xeon).", "r²SCAN DFPT electron–phonon coupling with its ground state, Boltzmann resistivity and Eliashberg equations (4 atoms, 9×9×9 k-mesh, 3×3×3 q-mesh, 22×22×22 fine k- and q-mesh): 8.3 min on 16 vCPUs (Intel Xeon).", "Together these used 2.3 vCPU-hours."]}}